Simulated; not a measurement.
{"formula": "Al2S3", "space_group": "Fddd", "property": "effective masses", "method": {"name": "r²SCAN without spin–orbit coupling or phonons, as the bare bands' conductivity masses, averaged over each edge's carriers at 300 K", "program": "The DFT code and BoltzTraP2 26.3.1", "known_error": "In our tests against HSE06 with spin–orbit coupling, r²SCAN's mean masses were 8% off for the electrons of 12 semiconductors and 13% off for the holes of nine, which were mostly too light."}, "notes": ["A carrier's mass is the harmonic mean over directions.", "The distance to the next band is the least at one k-point, among the states within 0.1 eV of the edge.", "Coordinates of k are in the reciprocal axes of the conventional cell.", "The remaining notes are on the crystal's structure and ground state.", "The gap in r²SCAN is typically 20 to 30% too narrow, by our tests."], "caution": "The crystal's structure or ground state is in some doubt; see the notes after the results.", "structure": {"origin_choice": 2, "cell": {"a": 6.937, "b": 9.918, "c": 20.822}, "sites": [["Al", "16g", 0.125, 0.125, 0.0473], ["Al", "16g", 0.125, 0.125, 0.3749], ["S", "16e", 0.3725, 0.125, 0.125], ["S", "32h", 0.1178, 0.3625, 0.2049]], "relaxed_in": "r²SCAN", "starting_structure": "a calculated one from the Open Quantum Materials Database"}, "values": {"electron_mass_mₑ": 0.56, "electron_masses_by_direction_mₑ": {"along a": 0.45, "along b": 0.45, "along c": 1.1}, "electron_density_of_states_mass_mₑ": 0.98, "effective_density_of_conduction_states_at_300_K_per_cm3": 2.4e+19, "conduction_bottom_at": "zone-boundary point k = (0, 1, 0)", "distance_to_the_next_conduction_band_eV": 0.0, "hole_mass_mₑ": 0.96, "hole_masses_by_direction_mₑ": {"along a": 0.55, "along b": 1.4, "along c": 1.7}, "hole_density_of_states_mass_mₑ": 3.1, "effective_density_of_valence_states_at_300_K_per_cm3": 1.3e+20, "valence_top_at": "near k = (0, 0, 0.67)", "distance_to_the_next_valence_band_eV": 0.0}, "ground_state": {"method": "r²SCAN", "program": "dft", "energy_above_hull_meV_per_atom": 56, "magnetic_order": "none"}, "notes_on_the_results": {"notes": ["Two bands meet at the conduction bottom, to within 5 meV.", "The remaining notes are on the crystal's structure and ground state.", "The crystal lies 56 meV per atom above another structure of this formula, one from the Materials Project in space group I4_1/amd."]}, "run_times": {"this_property": ["r²SCAN single point with band energies, 6 runs (20 atoms, 32 k-points): from 6 s (bands at 37 k-points) to 29 s (bands at 320 k-points) on 16 vCPUs, summing to 74 s.", "r²SCAN single point with band energies (20 atoms, 32 k-points, bands at 2 k-points): 24 s on 4 vCPUs (Intel Xeon).", "BoltzTraP2, band interpolation and Boltzmann transport (20 atoms, 6 bands, 716 irreducible k-points): 15 s on 4 vCPUs (Intel Xeon).", "Together these used 22 vCPU-minutes."]}}